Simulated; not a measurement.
{"formula": "CaSnO3", "space_group": "R-3", "property": "pair of antisites", "of": {"defect": "Ca and Sn on each other's sites", "charge": 0}, "method": {"name": "r²SCAN supercell, relaxed in a fixed cell", "program": "dft", "known_error": "It wasn't checked against measurement; in seven tests a larger cell changed it by up to 0.34 eV, and may change it by more where the two atoms aren't neighbours or leave their sites."}, "notes": ["Two nearby atoms of unlike elements, from among Ca and Sn, were exchanged in a supercell of 80 atoms that repeats every 11.0 Å, and all atoms were relaxed in the fixed cell.", "Only the neutral defect was calculated, though in a crystal with a gap a charged one may cost less.", "The values leave out spin–orbit coupling.", "The remaining notes are on the crystal's structure and ground state.", "A real form can lie above another if it is made at high pressure or temperature. DFT can also misrank two forms, as r²SCAN puts rutile above anatase, and hcp Co above bcc.", "The gap in r²SCAN is typically 20 to 30% too narrow, by our tests."], "structure": {"cell": {"a": 5.502, "c": 15.3}, "sites": [["Ca", "6c", 0, 0, 0.1376], ["Sn", "6c", 0, 0, 0.3456], ["O", "18f", 0.0195, 0.3885, 0.924]], "relaxed_in": "r²SCAN", "starting_structure": "a measured one from the Crystallography Open Database"}, "values": {"energy_to_exchange_two_nearby_atoms_eV": 2.15}, "ground_state": {"method": "r²SCAN", "program": "dft", "energy_above_hull_meV_per_atom": 13, "magnetic_order": "none"}, "notes_on_the_results": {"notes": ["The pair is Ca–Sn (3.18 Å), whose exchange takes 2.15 eV.", "The mean distance to the atoms that were nearest to each site goes from 2.37 to 2.13 Å with Sn on Ca's site (6 O) and from 2.09 to 2.31 Å with Ca on Sn's site (6 O, which end at 2.21 to 2.42 Å). The distances that shorten by 0.4 Å or more, to under 3.6 Å, are 3 O–O from 3.61 to 3.18 Å.", "The crystal's gap in r²SCAN is 3.79 eV, and the swap leaves 4.0 electrons in it, about 0.3 eV above the valence band. Further filled levels lie up to about 0.3 eV above the valence band.", "A learned potential (PET-OMat) gave DFT its first guess, and found no other low minimum by pushing the atoms around this pair, leaving aside any in which it goes back.", "The remaining notes are on the crystal's structure and ground state.", "The crystal lies 13 meV per atom above another structure of this formula, a measured one (COD 9015404) in space group Pnma."]}, "run_times": {"this_property": ["The learned potential PET-OMat, relaxations of a supercell with an antisite pair (80 atoms, 1 defect position): 46 s on 16 vCPUs (AMD EPYC).", "r²SCAN relaxation in a fixed cell, 2 runs (80 atoms, 9 k-points, 5 steps): 29 to 30 s each on 16 vCPUs (AMD EPYC).", "r²SCAN single point, 3 runs (80 atoms): from 20 s (16 k-points) to 36 s (9 k-points, spin-polarised) on 16 vCPUs (AMD EPYC), summing to 91 s.", "r²SCAN single point, 2 runs (10 atoms): 7 s (72 k-points) and 9 s (128 k-points) on 4 vCPUs (AMD EPYC).", "Together these used 53 vCPU-minutes.", "Its runs, timed or not, include those on the perfect crystal."]}}